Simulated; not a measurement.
{"material": "amorphous La₇₆Sc₂₄ oxide", "nominal_atomic_percent": {"La": 30.4, "O": 60.0, "Sc": 9.6}, "how_its_cells_were_made": "The learned potential PET-MAD-S 1.6 cooled 6 melts of about 100 atoms (starting temperature 3800 to 4300 K) at 88 to 250 K/ps, with its pressure corrected to DFT's, to 45% of their starting temperature, and then to 300 K in a few ps. VASP, in r²SCAN+rVV10 without spin, then relaxed each glass's atoms and volume at 0 K. Springs kept the hot anions from pairing. So fast a quench leaves more disorder than a real glass has, and the composition may really crystallise or unmix.", "cell": "Number 1 of 6. One cell's values scatter about the glass's.", "atoms_in_the_cell": {"La": 30, "O": 60, "Sc": 10}, "structure": {"method": "A learned potential's quench, last relaxed in r²SCAN+rVV10 by our DFT code.", "cubic_cell_side_angstrom": 11.781, "positions_angstrom": {"La": [[4.46, 1.89, 1.1], [10.11, 7.95, 8.19], [8.27, 11.2, 9.36], [8.83, 7.76, 2.22], [4.29, 11.61, 7.56], [1.04, 5.11, 9.89], [0.32, 2.52, 0.77], [2.65, 2.63, 4.57], [10.8, 1.93, 9.09], [6.09, 1.83, 4.07], [3.57, 9.26, 11.05], [6.46, 4.85, 1.32], [6.73, 9.36, 6.19], [5.59, 5.23, 4.87], [0.17, 4.99, 5.79], [8.95, 10.93, 4.03], [2.74, 5.53, 2.27], [0.37, 7.84, 0.38], [3.21, 7.85, 5.89], [10.4, 11.05, 0.47], [3.75, 10.95, 3.91], [5.92, 6.53, 8.19], [11.78, 8.49, 4.15], [9.42, 5.33, 10.96], [6.21, 2.57, 9.78], [7.13, 8.26, 10.74], [9.39, 3.22, 4.03], [8.68, 4.32, 7.54], [5.32, 8.22, 2.49], [0.73, 11.26, 6.2]], "O": [[6.97, 6.99, 6.17], [10.7, 9.18, 1.94], [7.36, 9.62, 2.57], [7.69, 6.65, 0.42], [7.4, 2.97, 2.45], [2.4, 7.02, 11.21], [4.82, 9.13, 7.42], [11.06, 10.8, 4.59], [2.82, 1.01, 2.65], [10.36, 6.47, 0.99], [7.93, 9.03, 8.63], [10.19, 3.55, 1.74], [0.99, 2.73, 10.24], [4.84, 3.91, 11.52], [1.96, 9.68, 4.93], [5.89, 11.77, 5.68], [7.88, 4.49, 5.25], [8.51, 11.02, 6.73], [3.92, 2.07, 8.72], [8.46, 1.97, 8.33], [8.2, 1.38, 4.89], [4.61, 6.4, 1.1], [3.12, 9.84, 1.75], [10.4, 3.27, 6.15], [5.0, 7.42, 10.18], [10.57, 11.14, 9.78], [4.37, 3.63, 2.88], [2.67, 0.98, 11.69], [6.77, 1.07, 11.7], [1.02, 10.12, 11.45], [0.21, 0.41, 1.66], [3.88, 6.62, 3.91], [6.15, 4.2, 8.14], [10.16, 5.75, 3.84], [0.26, 9.53, 7.8], [5.61, 9.64, 0.26], [8.24, 6.28, 9.19], [2.8, 0.53, 5.68], [0.99, 7.1, 5.77], [9.17, 8.45, 4.64], [8.7, 0.32, 1.88], [4.95, 9.09, 4.58], [11.19, 7.08, 10.04], [4.29, 5.83, 6.7], [5.57, 0.26, 2.45], [0.91, 0.6, 8.44], [0.87, 6.93, 2.53], [9.91, 6.23, 6.67], [2.04, 3.77, 6.59], [2.88, 10.95, 9.46], [10.62, 4.26, 9.13], [3.27, 5.02, 9.24], [0.86, 4.84, 0.51], [8.28, 10.16, 11.5], [7.0, 6.49, 3.25], [7.79, 3.69, 11.4], [10.13, 1.67, 11.4], [0.96, 4.1, 3.5], [6.31, 0.39, 8.45], [4.69, 3.09, 5.69]], "Sc": [[3.83, 3.91, 7.52], [6.93, 11.08, 1.13], [8.46, 2.14, 0.8], [8.65, 6.51, 5.09], [0.71, 10.57, 9.4], [1.93, 11.41, 1.22], [11.33, 5.27, 2.26], [7.55, 0.87, 6.76], [4.03, 5.85, 10.93], [2.38, 1.35, 9.72]]}}, "density": {"method": "The volume that VASP's r²SCAN+rVV10 gave after the learned potential's quench.", "known_error": "It was 4% from the measured density (root mean square) in 45 oxide glasses and dense films.", "g_per_cm3": 5.66}, "thermal_conductivity": {"method": "Calculated by the harmonic theory of Allen and Feldman, in r²SCAN+rVV10 without spin, by our plane-wave PAW DFT code. That relaxed the cell's atoms again at its volume, to 0.003 eV/Å, and found its force constants by perturbation theory, at 500 eV and Γ. They were interpolated to 4×4×4 wavevectors, with the long-ranged forces of the Born charges. A mode's diffusivity sums its couplings to the others by the heat flux, and we gave that sum's delta function a Gaussian's standard deviation of 0.88 meV, which is four spacings of the lower half of the modes. The modes have Bose–Einstein statistics, and the structure is frozen at every temperature. Anharmonicity, the long free paths of sound waves, any electrons' heat and a film's interfaces are left out.", "known_error": "It usually reads low, and it failed its check on films. For about 55 bulk oxide glasses at room temperature, it gave a median 0.8 of the measured value, and 0.65 to 1.1 for eight in ten. About a quarter of those were measured as diffusivities, which we multiplied by our own heat capacities. For 19 oxide and nitride films the median was 0.8 too, but that range was 0.5 to 1.6, and it predicted the changes between one laboratory's films no better than assuming none. In–Zn and In–Ga–Zn oxides read 0.45 to 0.75, and no oxide of Hf or Zr could be checked. Other temperatures are nearly unchecked, and the cold values can be much lower still, as Si₃N₄'s was at 100 K.", "at_300_k_w_per_m_k": 0.707, "along_x_y_and_z_at_300_k_w_per_m_k": [0.713, 0.705, 0.702], "by_temperature_w_per_m_k": {"100 K": 0.394, "150 K": 0.528, "200 K": 0.614, "250 K": 0.67, "300 K": 0.707, "400 K": 0.75, "500 K": 0.772, "600 K": 0.785}}, "dielectric_response": {"method": "Perturbation theory in r²SCAN+rVV10 by our DFT code, on a shifted 2×2×2 mesh, with the ions' part from the harmonic modes at Γ. One soft mode can dominate that part in a cell.", "known_error": "These weren't themselves checked against measurements. In 356 oxide cells both constants were a median 2% above those of a method in VASP, whose static constant erred by about 25% against measured oxides. That one was 1.6 to 1.8 times too high for five of nine films with much La or Zr, and only 0.4 to 0.6 of the four highest measured constants, those of Nb₂O₅, SrTa₂O₆, LaLuO₃ and a bismuth borate.", "electronic_dielectric_constant": 4.23, "static_dielectric_constant": 23.2, "mean_born_charges_e": {"La": 4.04, "O": -2.62, "Sc": 3.6}}, "notes_on_the_results": {"remarks": ["1 of the 6 melts showed Bragg peaks at first, and ended amorphous only when cooled again, faster."]}, "run_times": ["r²SCAN+rVV10 relaxation, perturbation theory with a field and Allen–Feldman sums in our DFT code (100 atoms): 667 s on 16 vCPUs (AMD EPYC)."]}